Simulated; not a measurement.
{"material": "Au₂Pb on 6H-SiC(000-1)", "family": "contacts to silicon carbide", "design": {"semiconductor": "6H-SiC", "face": "(000-1)", "contact": "Au2Pb"}, "name": "Au₂Pb on 6H-SiC(000-1)", "semiconductor": "6H-SiC", "semiconductor_face": "(000-1)", "contact": "Au2Pb", "contact_structure": "relaxed from COD 1510457", "contact_space_group": "Fd-3m", "spin": "none, so any magnetic order is left out", "terminating_element": null, "segregated_element": null, "method": "Periodic cells of alternating semiconductor and contact, each with two interfaces and its own orientation of the contact, which takes the strain. The learned potential PET-MAD chose each cell's endings and arrangement. Our DFT code then relaxed all but the semiconductor's middle in r²SCAN (PAW, 480 eV). A barrier joins r²SCAN's Fermi level to the bulk's HSE06 band edges through the electrostatic potential in that middle, with spin–orbit coupling in the valence edge. It is the named face's, and the interface energy is the mean of that face's and the opposite one's. The interface energy is against the bulk semiconductor and the strained contact, whose strain energy is the learned potential's, at the chemical potentials given, which are in the middle of any range that is left free, and against the pure element for any added atoms. That with no reservoir has each cell at the potentials that favour it least, of those that the two crystals allow. A relaxation has settled once its forces are under 0.12 eV/Å and the next step promises under 0.03 eV, or once they are under 0.35 eV/Å and two steps have gained under 0.03 eV.", "check_against_measurements": {"summary": "This method failed its comparison with measurements on such contacts. Against 8 published barriers of cleanly laid or reacted contacts on bare 6H-SiC, it was 0.39 eV off (root mean square), and 0.18 eV too high on average. Seven more, on oxygen-covered 3C-SiC, were 0.71 eV too low. Over all 15, the difference between two contacts was 0.51 eV off, which is worse than the 0.41 eV of predicting none, and had the right sign in only 12 of 23 pairs that differ by 0.2 eV or more. Most compounds, and interface energies, are unchecked. The calculated gaps are 0.11 to 0.14 eV under the measured ones in Hara's thesis (Kyoto University). So these values are this method's, and aren't known to be a real contact's.", "properties": {}}, "notes": ["with one cell, the barrier is that of the arrangement found, and another search could give a different one", "on this polar face the barrier is rough, as the potential's slope in the semiconductor's middle is followed in a straight line to the face", "every interface is clean and at 0 K; the search lets the outer 3 to 4 Å of each crystal mix, which for a reactive metal can take up most or all of the contact, as that may be only 11 Å thick", "the search is short and can miss the lowest arrangement, and the barriers have no image lowering or band bending", "the k-mesh is shifted to leave out the zone's centre, so states at a band's very edge aren't sampled; a negative barrier means that the Fermi level lies in the band, and its size is rough", "VASP supplied the band edges' small steps from the k-mesh to the true extrema, and the spin–orbit shift", "the search could add or remove outer atoms, so the element that meets the contact needn't be the one that usually ends this face"], "electron_barrier_eV": 1.49, "hole_barrier_eV": 1.42, "hse06_band_gap_eV": 2.91, "interface_energy_J_per_m2": 1.15, "interface_energy_with_no_reservoir_J_per_m2": 1.38, "values_are": "means over the cells", "cells_without_a_result": 0, "barrier_standard_error_eV": 0.27, "barrier_standard_error_is": "from the 0.27 eV by which such a contact's cells usually scatter", "chemical_potentials_against_the_elements_eV": {"Si": -0.36, "C": -0.36, "Au": -0.04, "Pb": -0.09}, "cells": [{"contact_face": "(111)", "contact_strains_percent": [-6.3, -6.3], "area_angstrom2": 24.6, "formula": "C24Au12Pb6Si26", "electron_barrier_eV": 1.49, "hole_barrier_eV": 1.42, "interface_energy_J_per_m2": 1.15, "rough_electron_barrier_at_the_opposite_face_eV": 1.2, "k_mesh": [6, 6, 1], "largest_force_eV_per_angstrom": 0.063, "relaxation_settled": true, "thickest_mixed_layer_angstrom": 0.0, "contact_atoms": 18, "contact_atoms_over_3.6_angstrom_from_the_semiconductors": 12, "structure_from_the_learned_potential": {"lattice_angstrom": [[4.615, 2.664, 0.0], [-4.615, 2.664, 0.0], [-2.281, 0.493, 37.959]], "species": ["Au", "Pb", "Au", "Pb", "Au", "Au", "Si", "Si", "Si", "C", "C", "C", "Si", "Si", "Si", "C", "C", "C", "Si", "Si", "Si", "C", "C", "C", "Si", "Si", "Si", "C", "C", "C", "Si", "Si", "Si", "C", "C", "C", "Si", "Si", "Si", "C", "C", "C", "Si", "Si", "Si", "C", "C", "C", "Si", "Si", "Si", "C", "C", "C", "Si", "Si", "Au", "Au", "Au", "Pb", "Au", "Pb", "Au", "Au", "Au", "Pb", "Au", "Pb"], "cartesian_positions_angstrom": [[-3.226, 3.448, -15.238], [0.131, 3.487, -16.092], [-1.528, 1.046, -15.291], [-1.448, 4.404, -13.03], [1.617, 4.424, -12.846], [0.042, 1.732, -12.846], [1.536, 4.439, -10.43], [0.003, 1.783, -10.431], [-1.54, 4.444, -10.333], [-1.537, 0.899, -9.769], [0.005, 3.552, -9.767], [-3.084, 3.551, -9.769], [-1.538, 0.894, -7.871], [0.004, 3.553, -7.871], [-3.08, 3.552, -7.872], [1.541, 2.665, -7.253], [-1.538, 2.669, -7.253], [-0.002, 5.33, -7.252], [-1.537, 2.666, -5.352], [0.0, 0.001, -5.351], [1.54, 2.665, -5.352], [1.539, 0.888, -4.723], [-1.538, 0.889, -4.722], [0.001, 3.553, -4.722], [1.538, 0.888, -2.831], [-1.538, 0.888, -2.831], [0.0, 3.553, -2.831], [0.0, 1.776, -2.204], [1.538, 4.441, -2.204], [-1.538, 4.441, -2.204], [0.0, 1.776, -0.317], [1.538, 4.441, -0.317], [-1.538, 4.441, -0.317], [-1.538, 2.664, 0.307], [0.0, 0.0, 0.307], [1.538, 2.664, 0.307], [-1.538, 2.664, 2.2], [0.0, 0.0, 2.2], [1.538, 2.664, 2.2], [0.0, 1.776, 2.831], [1.538, 4.441, 2.831], [-1.538, 4.441, 2.831], [-0.003, 1.774, 4.718], [1.536, 4.438, 4.718], [-1.536, 4.441, 4.722], [1.54, 0.888, 5.339], [-1.545, 0.892, 5.353], [0.002, 3.544, 5.353], [1.522, 0.875, 7.227], [0.008, 3.565, 7.251], [-1.522, 0.881, 7.252], [-0.0, -0.004, 7.797], [-1.536, 2.664, 7.867], [1.54, 2.659, 7.868], [-1.671, 3.016, 9.702], [1.768, 2.365, 9.71], [4.395, 2.588, 10.014], [-2.461, 1.475, 11.384], [0.026, 2.526, 11.406], [2.411, 1.309, 13.106], [0.851, 3.98, 13.899], [-0.674, 1.273, 14.483], [-3.271, 2.774, 16.414], [-0.673, 3.593, 16.368], [1.933, 2.775, 16.443], [-0.648, 1.274, 18.362], [2.448, 1.259, 18.942], [0.893, 3.937, 19.787]]}, "structure_relaxed_in_r2scan": {"lattice_angstrom": [[4.615, 2.664, 0.0], [-4.615, 2.664, 0.0], [-2.29, 0.541, 37.929]], "species": ["Au", "Pb", "Au", "Pb", "Au", "Au", "Si", "Si", "Si", "C", "C", "C", "Si", "Si", "Si", "C", "C", "C", "Si", "Si", "Si", "C", "C", "C", "Si", "Si", "Si", "C", "C", "C", "Si", "Si", "Si", "C", "C", "C", "Si", "Si", "Si", "C", "C", "C", "Si", "Si", "Si", "C", "C", "C", "Si", "Si", "Si", "C", "C", "C", "Si", "Si", "Au", "Au", "Au", "Pb", "Au", "Pb", "Au", "Au", "Au", "Pb", "Au", "Pb"], "cartesian_positions_angstrom": [[-3.296, 3.442, -15.225], [0.158, 3.446, -16.097], [-1.571, 1.096, -15.257], [-1.416, 4.432, -13.056], [1.616, 4.438, -12.819], [0.048, 1.767, -12.821], [1.534, 4.435, -10.419], [0.007, 1.779, -10.422], [-1.536, 4.44, -10.339], [-1.534, 0.898, -9.769], [0.007, 3.547, -9.759], [-3.08, 3.546, -9.771], [-1.536, 0.892, -7.875], [0.004, 3.55, -7.871], [-3.077, 3.55, -7.874], [1.543, 2.663, -7.249], [-1.537, 2.665, -7.246], [0.001, 5.328, -7.248], [-1.538, 2.664, -5.352], [0.001, 0.0, -5.353], [1.54, 2.663, -5.353], [1.539, 0.888, -4.72], [-1.538, 0.888, -4.721], [0.001, 3.553, -4.721], [1.538, 0.888, -2.831], [-1.538, 0.888, -2.831], [0.0, 3.553, -2.831], [0.0, 1.776, -2.204], [1.538, 4.441, -2.204], [-1.538, 4.441, -2.204], [0.0, 1.776, -0.317], [1.538, 4.441, -0.317], [-1.538, 4.441, -0.317], [-1.538, 2.664, 0.307], [0.0, 0.0, 0.307], [1.538, 2.664, 0.307], [-1.538, 2.664, 2.2], [0.0, 0.0, 2.2], [1.538, 2.664, 2.2], [0.0, 1.776, 2.831], [1.538, 4.441, 2.831], [-1.538, 4.441, 2.831], [-0.004, 1.776, 4.72], [1.537, 4.44, 4.718], [-1.535, 4.444, 4.722], [1.542, 0.89, 5.334], [-1.546, 0.894, 5.351], [0.002, 3.547, 5.347], [1.527, 0.883, 7.219], [0.008, 3.562, 7.244], [-1.53, 0.891, 7.251], [0.001, 0.002, 7.783], [-1.534, 2.67, 7.868], [1.536, 2.662, 7.866], [-1.635, 3.052, 9.698], [1.755, 2.36, 9.705], [4.408, 2.646, 9.952], [-2.554, 1.541, 11.339], [0.023, 2.456, 11.444], [2.362, 1.26, 13.159], [0.851, 3.966, 13.871], [-0.683, 1.261, 14.586], [-3.242, 2.767, 16.367], [-0.639, 3.589, 16.428], [1.95, 2.764, 16.487], [-0.642, 1.242, 18.368], [2.447, 1.198, 18.957], [0.901, 3.924, 19.805]]}}], "notes_on_the_results": {"notes": ["the search could add or remove atoms at the chemical potentials given, as if from a reservoir, and the interface energy includes what that gained; had the two crystals been their only source, with pure elements left over, the same cells would give 1.38 J/m², or less if those elements reacted in turn"]}, "run_times": ["structure search with the learned potential PET-MAD (68 atoms): 570 s on 16 vCPUs (AMD EPYC).", "r²SCAN relaxation in our DFT code (68 atoms): 88 s on 16 vCPUs (Intel Xeon).", "r²SCAN single point in our DFT code (68 atoms): 191 s on 16 vCPUs (Intel Xeon)."]}